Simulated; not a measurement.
{"formula": "CuV2Se4", "space_group": "Pm", "property": "band gap", "method": {"name": "HSE06, without phonons or spin–orbit coupling", "program": "dft", "known_error": "In our tests HSE06 left no gap in two magnets that are measured to have one of about 1 eV or more."}, "notes": ["The calculation keeps the crystal's symmetry, so it could miss a gap that needs orbitals or charges to order, or atoms to pair.", "The remaining notes are on the crystal's structure and ground state.", "Without a U, r²SCAN can turn an insulating sulfide or selenide with moments into a metal, as r²SCAN did GaV₄S₈ in our tests, though most such metals had no gap in HSE06 either.", "r²SCAN can give a metal moments that are too large, or that the real one lacks, and can choose the wrong order."], "values": {"band_gap_eV": 0.0}, "structure": {"cell": {"a": 6.207, "b": 3.638, "c": 6.564, "beta": 107.48}, "sites": [["Cu", "1a", 0, 0, 0], ["V", "1a", 0.1895, 0, 0.4292], ["V", "1b", 0.6129, 0.5, 0.416], ["Se", "1a", 0.4081, 0, 0.1689], ["Se", "1a", 0.8851, 0, 0.6273], ["Se", "1b", 0.3989, 0.5, 0.6697], ["Se", "1b", 0.9069, 0.5, 0.1994]], "relaxed_in": "r²SCAN", "starting_structure": "a calculated one, made by putting other elements into a structure from the Materials Project or the Crystallography Open Database and relaxing it with the learned potential PET-OMat"}, "ground_state": {"method": "r²SCAN", "program": "dft", "energy_above_hull_meV_per_atom": 50, "band_gap_eV": 0.0, "magnetic_order": "ferromagnetic"}, "notes_on_the_results": {"notes": ["It isn't counted as a half-metal in HSE06: the minority spin has a gap of 0.77 eV, but the Fermi level lies at or beyond its lower edge."]}, "run_times": {"this_property": ["HSE06 single point with band energies, 2 runs (7 atoms, 120 k-points, bands at 11 k-points, spin-polarised): 83 s to 2.3 min each on 16 vCPUs (AMD EPYC).", "PBEsol+U single point, 5 runs (7 atoms, 16 k-points, spin-polarised): 8 to 10 s each on 4 vCPUs (AMD EPYC), summing to 46 s.", "PBEsol+U search for the lowest filling of the orbitals (7 atoms, 16 k-points, spin-polarised, light settings): 97 s on 4 vCPUs (AMD EPYC).", "PBEsol+U single point (7 atoms, 16 k-points, spin-polarised): 9 s on 4 vCPUs (AMD EPYC).", "Together these used 70 vCPU-minutes."]}}